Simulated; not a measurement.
{"formula": "ZrTaSi2As2", "space_group": "P4mm", "property": "plasma frequency and Fermi velocity", "method": {"name": "r²SCAN", "program": "The DFT code and BoltzTraP2 26.3.1", "known_error": "In our tests on 28 metals, its plasma frequencies missed the measured ones by 13% in the median and were mostly too high, most of all in the magnets Fe and FeSn, at 1.7 and 2.6 times the measured."}, "notes": ["BoltzTraP2 interpolated the bands from 192 irreducible k-points. The sums over the Fermi surface are at 300 K, without spin–orbit coupling. The plasma frequency is Drude's, unscreened. All electrons are taken to have one mean free path λ, which isn't calculated. Correlations that make electrons heavier are left out."], "structure": {"cell": {"a": 3.548, "c": 8.125}, "sites": [["Zr", "1a", 0, 0, 0], ["Ta", "1b", 0.5, 0.5, 0.4815], ["Si", "2c", 0.5, 0, 0.7304], ["As", "1a", 0, 0, 0.3549], ["As", "1b", 0.5, 0.5, 0.1344]], "relaxed_in": "r²SCAN", "starting_structure": "a calculated one from the Open Quantum Materials Database"}, "values": {"plasma_frequency_eV": 3.72, "rms_fermi_velocity_1e5_m_per_s": 5.98, "resistivity_times_mean_free_path_1e-16_ohm_m2": 23.3, "lowest_plasma_frequency_eV": 2.03, "highest_plasma_frequency_eV": 4.32, "resistivity_times_mean_free_path_along_best_axis_1e-16_ohm_m2": 17.5, "resistivity_times_mean_free_path_along_worst_axis_1e-16_ohm_m2": 67.9}, "ground_state": {"method": "r²SCAN", "program": "dft", "energy_above_hull_meV_per_atom": 31, "magnetic_order": "none"}, "notes_on_the_results": {"notes": ["The plasma frequency is 4.32 eV in the ab plane and 2.03 along c, with a root mean square of 3.72. On their own k-mesh, these sums have 0.25 states per eV and atom at the Fermi level.", "The resistivity times λ is 17.5 × 10⁻¹⁶ Ω m² in the ab plane and 67.9 along c, with a harmonic mean of 23.3."]}, "run_times": {"this_property": ["r²SCAN single point with band energies, 3 runs (6 atoms, 432 k-points): from 17 s (bands at 75 k-points) to 33 s (bands at 320 k-points) on 4 vCPUs (AMD EPYC), summing to 73 s.", "BoltzTraP2, band interpolation and Boltzmann transport, 2 runs (6 atoms, 4 bands): 5 s (75 irreducible k-points) and 5 s (192 irreducible k-points) on 4 vCPUs (Intel Xeon).", "Together these used 5.5 vCPU-minutes."]}}